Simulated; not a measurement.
{"formula": "K2Zn3RhF12", "space_group": "C2/m", "property": "orbital make-up of the electronic states", "method": {"name": "r²SCAN, with Löwdin's projections of the states", "program": "our DFT code", "known_error": "In our tests on 61 crystals, our DFT code and VASP agreed within 0.05 eV on a centre and 1 point on a share nine times in ten, but another choice of orbitals often changes a share by 10 to 60% of itself, and typically moves a centre by 0.1 eV, or by 0.3 for an early metal's d and 0.7 for a metal's p."}, "notes": ["Our DFT code projects the states on free atoms' orbitals, made orthogonal by Löwdin's method, and our own script averages over energy, so counts and shares are approximate.", "A shell's centre is the mean energy of the middle 80% of its filled states, over all its element's atoms, and its marks are the means around their 10% and 90% points. Its count includes its share of the bonds, so a formally empty shell has one too.", "What a shell has below the lowest energy that is counted, as in the 2s bands of N, O and F, is left out, so its count can be short.", "In our tests against measurement (in arXiv:1505.05245 and arXiv:2007.11150), r²SCAN put the d states of Zn and Cd 1.6 to 3.2 eV too high.", "Energies are from the Fermi level, and states are counted down to −12 eV, or −17 for K 3p and Zn 3d. A shell may have gaps between its marks, so its centre is a mean and needn't be a level. Weight in a distant band can pull a mark far out, and the centre too.", "Densities of states are of both spins, and are converged to about 5%, except beside narrow peaks and in dips. Those at the Fermi level are averaged over about 0.1 eV, so beside a steep edge they take in its tail.", "The empty d shell of K isn't projected on, though those of Ca, Sr and Ba are. So the other atoms' figures take in part of that weight, and can read up to about a fifth higher than they would beside one of those three.", "The rest of the states lies in shells that aren't named, such as most elements' outer s, or in no orbital, as between the atoms. Most metals' empty p shells aren't projected on, so their neighbours' counts and shares take in part of that weight.", "The remaining notes are on the crystal's structure and ground state.", "Without a U, r²SCAN can turn an insulating oxide or halide with moments into a metal.", "r²SCAN can give a metal moments that are too large, or that the real one lacks, and can choose the wrong order."], "caution": "The crystal's structure or ground state is in some doubt; see the notes after the results.", "values": {"filled_shells": {"K 3p": {"electrons_per_atom": 6.0, "centre_eV": -11.98, "lower_mark_eV": -12.1, "upper_mark_eV": -11.9}, "Zn 3d": {"electrons_per_atom": 9.9, "centre_eV": -3.63, "lower_mark_eV": -5.3, "upper_mark_eV": -1.6}, "Rh 4d": {"electrons_per_atom": 6.7, "centre_eV": -3.54, "lower_mark_eV": -7.0, "upper_mark_eV": -0.5}, "F 2p": {"electrons_per_atom": 5.7, "centre_eV": -3.62, "lower_mark_eV": -6.0, "upper_mark_eV": -1.6}}, "states_at_the_fermi_level_per_eV_per_atom": 0.22, "mean_states_per_eV_per_atom_in_ranges_from_the_fermi_level": {"−1.5 to 0 eV": 0.39, "−0.3 to 0 eV": 0.13, "0 to 0.3 eV": 0.18, "0 to 1.5 eV": 0.036}, "shares_at_the_fermi_level_percent": {"Rh 4d": 53, "F 2p": 37, "Zn 3d": 9, "the rest": 1}, "states_at_the_fermi_level_per_eV_per_atom_of_its_element": {"Zn 3d": 0.12, "Rh 4d": 2.09, "F 2p": 0.12}}, "structure": {"cell": {"a": 12.465, "b": 7.306, "c": 7.561, "beta": 124.22}, "sites": [["K", "4i", 0.3604, 0, 0.7138], ["Zn", "2a", 0, 0, 0], ["Zn", "4e", 0.25, 0.25, 0], ["Rh", "2c", 0, 0, 0.5], ["F", "4i", 0.0738, 0, 0.3304], ["F", "4i", 0.3227, 0, 0.0546], ["F", "8j", 0.1242, 0.1856, 0.667], ["F", "8j", 0.1259, 0.1966, 0.0727]], "relaxed_in": "r²SCAN", "starting_structure": "a calculated one from the Alexandria database"}, "ground_state": {"method": "r²SCAN", "program": "our DFT code", "energy_above_hull_meV_per_atom": 71, "magnetic_order": "ferromagnetic", "kind_of_order_is_decided_in_this_method": false}, "notes_on_the_results": {"notes": ["Within 1.5 eV of the Fermi level the density of states, per eV and atom and averaged over about 0.1 eV, is highest (0.79) at −1.10 eV. It stays above half of that from −1.23 to −0.43 eV. Within 1.5 eV of the Fermi level it is lowest (0.000) at +1.20 eV.", "The remaining notes are on the crystal's structure and ground state.", "The crystal's relaxation moved far from the starting structure.", "The crystal's relaxation began in space group R-3m with 18 atoms in the primitive cell, and didn't keep that symmetry.", "The magnetic order is undecided, since the lowest states are too close to rank with confidence. The spins lie 7.2 Å or more apart and hardly couple, so they would be paramagnetic at all but the lowest temperatures.", "The ground state's Fermi level lies about 0.1 eV below a gap of about 2.2 eV, with 1 hole between them for every 18 atoms.", "The ground state leaves out spin–orbit coupling, which is strong on Rh, and can change or remove the moments, and with them the order and any gap."]}, "run_times": {"this_property": ["Our DFT code, r²SCAN single point with density of states (18 atoms, 7×7×7 k-mesh, 13×13×13 k-mesh for the density of states, spin-polarised): 5.9 min on 16 vCPUs (Intel Xeon)."]}}